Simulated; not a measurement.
{"formula": "Gd2GeO5", "space_group": "P2_1/c", "property": "vacancy", "of": {"defect": "O vacancy", "site": ["O", "4e", 0.3908, 0.7034, 0.4939], "charge": 0}, "method": {"name": "r²SCAN supercell, relaxed in a fixed cell", "program": "dft", "known_error": "In 25 pure metals the vacancy's energy was 0.3 eV from the measured one on average and up to 1.1 eV off, and O's in twelve oxides 0.8 eV and up to 1.9; no alloy or metallic compound was checked, and of magnetic compounds only two oxides, whose O vacancies were 0.3 and 0.9 eV too high."}, "notes": ["It is in an antiferromagnetic supercell of 128 atoms that repeats every 12.3 Å.", "In the compound the chemical potential of O is at most its element's, and wherever it is lower, the vacancy costs less by as much.", "Only the neutral defect was calculated, though in a crystal with a gap a charged one may cost less.", "An element's sites are numbered in the order in which the structure lists them.", "The remaining notes are on the crystal's structure and ground state.", "The gap in r²SCAN is typically 20 to 30% too narrow, by our tests.", "r²SCAN can choose the wrong magnetic order, or give one to a crystal that really has none."], "caution": "The crystal's structure or ground state is in some doubt; see the notes after the results.", "values": {"formation_energy_with_its_atom_put_in_its_element_eV": 3.42, "the_same_with_no_atom_moved_eV": 4.35, "element_as": "O₂ molecules", "change_of_net_moment_muB": 0.0}, "structure": {"cell": {"a": 9.333, "b": 7.087, "c": 6.84, "beta": 105}, "sites": [["Gd", "4e", 0.0256, 0.1271, 0.2313], ["Gd", "4e", 0.3672, 0.1356, 0.0448], ["Ge", "4e", 0.3018, 0.5911, 0.0233], ["O", "4e", 0.1099, 0.6349, 0.9928], ["O", "4e", 0.1105, 0.1171, 0.9332], ["O", "4e", 0.2848, 0.0817, 0.3276], ["O", "4e", 0.3908, 0.7034, 0.4939], ["O", "4e", 0.3901, 0.0599, 0.7194]], "relaxed_in": "r²SCAN", "starting_structure": "a calculated one from the Materials Project"}, "ground_state": {"method": "r²SCAN", "program": "dft", "energy_above_hull_meV_per_atom": 0, "magnetic_order": "antiferromagnetic", "kind_of_order_is_decided_in_this_method": false}, "notes_on_the_results": {"notes": ["Of the sites that DFT relaxed, the cheapest is O4.", "Relaxing moves the nearest atom, Ge, by 0.21 Å inwards. The distances that shorten by 0.4 Å or more, to under 3.6 Å, are 1 Ge–O from 4.11 to 3.53 Å and 1 O–O from 3.95 to 3.54 Å.", "The crystal's gap in r²SCAN is 4.52 eV, and the vacancy leaves 2.0 electrons in it, about 1.1 eV above the valence band.", "A learned potential (PET-OMat) gave DFT its first guesses, and found no other low minimum by pushing the atoms around this vacancy. From the undistorted crystal, DFT reached the same energy. Also relaxed: O5, 0.45 eV higher (its largest move is O's 0.41 Å and its highest filled level lies about 1.4 eV above the valence band); O1, 1.02 eV higher (its largest move is Ge's 0.33 Å and its highest filled level lies about 1.1 eV above the valence band). Further sites were relaxed only with that potential, which puts O3 and O2 higher, though it can misrank them.", "The remaining notes are on the crystal's structure and ground state.", "The magnetic order is undecided, since the lowest states are too close to rank with confidence."]}, "run_times": {"this_property": ["The learned potential PET-OMat, relaxations of a supercell with a vacancy (127 atoms, 5 defect positions): 2.0 min on 16 vCPUs (AMD EPYC).", "r²SCAN relaxation in a fixed cell, 7 runs (4 k-points, spin-polarised): from 1.9 min (128 atoms, 6 steps) to 3.2 min (127 atoms, 10 steps) on 16 vCPUs (AMD EPYC), summing to 17 min.", "r²SCAN single point, 5 runs (spin-polarised): from 47 s (32 atoms, 48 k-points) to 3.4 min (127 atoms, 12 k-points) on 16 vCPUs (AMD EPYC), summing to 7.6 min.", "r²SCAN single point (32 atoms, 16 k-points, spin-polarised): 49 s on 4 vCPUs (AMD EPYC).", "Together these used 7.2 vCPU-hours.", "Its runs, timed or not, include those on the perfect crystal, but not any shared ones behind its element's energy."]}}